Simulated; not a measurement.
{"material": "amorphous Hf₀.₇Mg₀.₃O₁.₂₄N₀.₃₁ on SiGe", "family": "amorphous insulators on silicon, germanium and other cubic channels", "design": {"channel": "SiGe", "host": "Hf", "guest": "Mg", "share": 0.3, "nitrogen": 0.2}, "what": "one periodic stack of amorphous Hf₀.₇Mg₀.₃O₁.₂₄N₀.₃₁ and SiGe(001), with two interfaces", "formula": "Hf35Mg15Ge44N18O74Si44", "method": "A stack is periodic, with two abrupt interfaces on SiGe(001), and has no native oxide, interlayer, hydrogen or fixed charge. The insulator has just enough extra anions to take the electrons of the faces' cut bonds. The channel is an unstrained, ordered cell of eight atoms, and not a random alloy. The insulator was melted and quenched between the faces by the learned potential PET-MAD, with every mass set to 25 u, under restraints that keep the channel whole, its back bonds free of anions, the anions apart and the film unpolarised. Then r²SCAN relaxed it for up to about eight steps at one k-point, with the channel's inner planes held, and lined up the two sides by the potentials at their atoms. The insulator's edges are medians over 6 cells of the glass alone, which PET-MAD quenched and r²SCAN relaxed. They are from PBE0 with 1/ε∞ of exact exchange, in one snapshot of PET-MAD's zero-point and 300 K vibrations. The channel's edges are HSE06's at r²SCAN's lattice, with the valence edge raised as spin–orbit coupling raises r²SCAN's. The code is our DFT code, but for the channel's lattice and spin–orbit shift and the glass's ε∞, which are VASP's.", "check_against_measurements": {"summary": "This method failed its check, against internal photoemission from one group on 12 channels and photoemission from seven groups on silicon. Between channels, a change in the insulator's conduction edge over the channel's valence edge was 0.68 eV off (root mean square), where 0.5 was allowed and predicting no change gives 0.70. A change of insulator was 0.69 eV off for electrons, against 0.64, and 0.87 for holes, against 0.92. Without silica, both were about twice as far off as predicting no change. Against internal photoemission, the conduction edges of insulators other than silica lay 0.5 eV too low on silicon, on average, and 0.5 eV too high on germanium. Barriers for holes were 0.7 eV too high on average, and Al₂O₃'s and HfO₂'s on silicon 0.9 to 2.3 eV too high. Nine of the alloy channels weren't compared, SiGe among them. The channel's gap, which the barrier for electrons subtracts, is unchecked, as are the density, the permittivity and the bonds.", "properties": {}}, "caveats": ["The potential feels no long-range field, and it sets where the ions near the interface end up, and so the interface's dipole. Melting eight pairs again in r²SCAN moved their mean barriers by up to 0.7 eV, and the standard errors leave that out.", "A stack has a gap if r²SCAN gives it over 0.3 eV at its one k-point. The others are averaged in, and the mean is unsound if they are the majority.", "By our own rule, a cell is partly crystallised if its cations' strongest Bragg peak is over half a perfect crystal's. Glassy ones have 0.15 to 0.4 of it, and some lie between.", "The hybrid's gaps of these glasses can miss those of real films by about 2 eV either way. Silica's is 9.9 eV against a measured 8.9 (Afanas'ev and Stesmans, 2000)."], "this_stack": {"electron_barrier_ev": 2.176, "hole_barrier_ev": 1.713, "r2scan_gap_at_one_k_point_ev": 0.044}, "mean_of_all_stacks": {"electron_barrier_ev": 1.957, "hole_barrier_ev": 1.932, "percent_with_a_gap": 70.0}, "partly_crystallised": false, "strongest_bragg_peak_of_the_cations": 0.216, "mean_atom_of_the_channel_faces": {"bonds_to_insulator_anions": 1.938, "bonds_to_insulator_cations": 0.062, "bonds_along_the_face": 0.0, "share_with_under_four_bonds": 0.062}, "largest_force_left_ev_angstrom": 0.445, "quench_ps": 14.1, "structure_from_learned_potential": {"lattice_angstrom": [[11.106, 0.0, 0.0], [0.0, 11.106, 0.0], [0.0, 0.0, 30.737]], "sites_fractional": [["Si", 0.9933, 0.0136, 0.4441], ["Ge", 0.2057, 0.2112, 0.4598], ["Si", 0.0262, 0.5121, 0.4508], ["Ge", 0.2275, 0.739, 0.4458], ["Si", 0.5381, 0.0195, 0.4605], ["Ge", 0.7122, 0.2508, 0.4617], ["Si", 0.5104, 0.511, 0.4483], ["Ge", 0.7976, 0.8094, 0.4599], ["Si", 0.1242, 0.3699, 0.4072], ["Ge", 0.3844, 0.1217, 0.4151], ["Si", 0.1131, 0.8804, 0.4023], ["Ge", 0.3805, 0.6281, 0.405], ["Si", 0.6145, 0.3723, 0.4052], ["Ge", 0.8709, 0.1539, 0.4086], ["Si", 0.632, 0.8835, 0.4109], ["Ge", 0.8787, 0.6302, 0.4127], ["Si", 0.0036, 0.2542, 0.3606], ["Ge", 0.2533, 0.0039, 0.3635], ["Si", 0.9982, 0.7464, 0.361], ["Ge", 0.2497, 0.4989, 0.3619], ["Si", 0.496, 0.246, 0.3622], ["Ge", 0.7515, 0.0098, 0.3635], ["Si", 0.5097, 0.7563, 0.3632], ["Ge", 0.7482, 0.5016, 0.3642], ["Si", 0.1223, 0.125, 0.3162], ["Ge", 0.3778, 0.375, 0.3162], ["Si", 0.1223, 0.625, 0.3162], ["Ge", 0.3778, 0.875, 0.3162], ["Si", 0.6223, 0.125, 0.3162], ["Ge", 0.8778, 0.375, 0.3162], ["Si", 0.6223, 0.625, 0.3162], ["Ge", 0.8778, 0.875, 0.3162], ["Si", 0.0027, 0.0, 0.271], ["Ge", 0.2472, 0.25, 0.271], ["Si", 0.0027, 0.5, 0.271], ["Ge", 0.2472, 0.75, 0.271], ["Si", 0.5027, 0.0, 0.271], ["Ge", 0.7472, 0.25, 0.271], ["Si", 0.5027, 0.5, 0.271], ["Ge", 0.7472, 0.75, 0.271], ["Si", 0.1223, 0.375, 0.2258], ["Ge", 0.3778, 0.125, 0.2258], ["Si", 0.1223, 0.875, 0.2258], ["Ge", 0.3778, 0.625, 0.2258], ["Si", 0.6223, 0.375, 0.2258], ["Ge", 0.8778, 0.125, 0.2258], ["Si", 0.6223, 0.875, 0.2258], ["Ge", 0.8778, 0.625, 0.2258], ["Si", 0.0027, 0.25, 0.1807], ["Ge", 0.2472, 0.0, 0.1807], ["Si", 0.0027, 0.75, 0.1807], ["Ge", 0.2472, 0.5, 0.1807], ["Si", 0.5027, 0.25, 0.1807], ["Ge", 0.7472, 0.0, 0.1807], ["Si", 0.5027, 0.75, 0.1807], ["Ge", 0.7472, 0.5, 0.1807], ["Si", 0.1223, 0.125, 0.1355], ["Ge", 0.3778, 0.375, 0.1355], ["Si", 0.1223, 0.625, 0.1355], ["Ge", 0.3778, 0.875, 0.1355], ["Si", 0.6223, 0.125, 0.1355], ["Ge", 0.8778, 0.375, 0.1355], ["Si", 0.6223, 0.625, 0.1355], ["Ge", 0.8778, 0.875, 0.1355], ["Si", 0.003, 0.0008, 0.0892], ["Ge", 0.2425, 0.2485, 0.0888], ["Si", 0.0093, 0.4971, 0.0868], ["Ge", 0.2528, 0.7405, 0.0901], ["Si", 0.4958, 0.0061, 0.0933], ["Ge", 0.7516, 0.2433, 0.0904], ["Si", 0.5058, 0.5002, 0.091], ["Ge", 0.7557, 0.7446, 0.088], ["Si", 0.1242, 0.3638, 0.0383], ["Ge", 0.3742, 0.1242, 0.0453], ["Si", 0.1346, 0.8772, 0.0488], ["Ge", 0.3764, 0.6069, 0.0429], ["Si", 0.6273, 0.374, 0.0484], ["Ge", 0.8729, 0.1176, 0.0411], ["Si", 0.6137, 0.8778, 0.0531], ["Ge", 0.8976, 0.6283, 0.0385], ["Si", 0.9826, 0.2421, 0.9911], ["Ge", 0.2814, 0.9676, 0.9973], ["Si", 0.0346, 0.7655, 0.9957], ["Ge", 0.2705, 0.4684, 0.9882], ["Si", 0.4985, 0.2557, 0.0048], ["Ge", 0.6891, 0.0301, 0.0036], ["Si", 0.4952, 0.76, 0.0079], ["Ge", 0.7824, 0.4648, 0.001], ["O", 0.3901, 0.6691, 0.8257], ["Hf", 0.1432, 0.3982, 0.714], ["Mg", 0.0549, 0.9639, 0.5328], ["N", 0.7033, 0.339, 0.5131], ["N", 0.808, 0.2801, 0.7307], ["Hf", 0.8265, 0.4414, 0.8957], ["Hf", 0.3419, 0.4986, 0.8093], ["Hf", 0.0209, 0.9728, 0.9136], ["O", 0.7179, 0.2626, 0.893], ["O", 0.602, 0.5998, 0.4723], ["N", 0.1418, 0.9576, 0.8618], ["O", 0.6332, 0.7449, 0.7143], ["N", 0.3572, 0.6264, 0.6498], ["Mg", 0.4546, 0.0458, 0.7154], ["O", 0.3994, 0.3354, 0.9756], ["Hf", 0.2806, 0.2, 0.7919], ["O", 0.8876, 0.8349, 0.787], ["Hf", 0.6903, 0.3425, 0.6784], ["Mg", 0.5828, 0.6249, 0.7691], ["O", 0.22, 0.2084, 0.8951], ["O", 0.8806, 0.7388, 0.7123], ["N", 0.6524, 0.786, 0.8043], ["Hf", 0.7838, 0.034, 0.6403], ["O", 0.805, 0.3697, 0.8257], ["Mg", 0.2123, 0.1685, 0.6686], ["Hf", 0.6736, 0.1546, 0.7549], ["O", 0.3705, 0.065, 0.8239], ["O", 0.6796, 0.6983, 0.6261], ["O", 0.975, 0.658, 0.6264], ["Hf", 0.0687, 0.5595, 0.8587], ["O", 0.1183, 0.1601, 0.8096], ["N", 0.8985, 0.9357, 0.4779], ["Hf", 0.5906, 0.5826, 0.9182], ["O", 0.3729, 0.8623, 0.8782], ["O", 0.9241, 0.1367, 0.6519], ["Hf", 0.812, 0.7386, 0.8458], ["O", 0.6708, 0.7383, 0.894], ["O", 0.1638, 0.9862, 0.6668], ["O", 0.6795, 0.2023, 0.6374], ["O", 0.5437, 0.5525, 0.5633], ["O", 0.9081, 0.6081, 0.8896], ["Hf", 0.7657, 0.006, 0.5276], ["Hf", 0.8479, 0.4373, 0.7663], ["Mg", 0.6699, 0.6436, 0.5254], ["O", 0.9134, 0.8718, 0.8687], ["O", 0.9422, 0.1013, 0.8699], ["O", 0.3456, 0.86, 0.7769], ["O", 0.8031, 0.469, 0.6546], ["O", 0.97, 0.856, 0.9618], ["O", 0.8944, 0.3546, 0.9757], ["O", 0.4144, 0.5735, 0.741], ["Hf", 0.2749, 0.765, 0.9323], ["O", 0.7382, 0.8147, 0.5208], ["O", 0.0023, 0.796, 0.5468], ["O", 0.2163, 0.2633, 0.5165], ["N", 0.1604, 0.7425, 0.71], ["O", 0.0193, 0.1581, 0.9498], ["O", 0.2509, 0.7793, 0.5009], ["O", 0.0091, 0.5026, 0.7418], ["Hf", 0.3083, 0.9132, 0.6298], ["O", 0.5506, 0.4542, 0.6672], ["Mg", 0.8526, 0.4246, 0.534], ["O", 0.9928, 0.4448, 0.4957], ["N", 0.2753, 0.3776, 0.7622], ["Hf", 0.7363, 0.86, 0.7476], ["O", 0.041, 0.008, 0.7439], ["O", 0.4273, 0.6733, 0.9223], ["O", 0.6352, 0.2033, 0.8152], ["N", 0.6576, 0.1007, 0.4823], ["Hf", 0.2064, 0.931, 0.7318], ["O", 0.2355, 0.9932, 0.5569], ["O", 0.1749, 0.7947, 0.6143], ["N", 0.3802, 0.8871, 0.6893], ["O", 0.9267, 0.6107, 0.8098], ["O", 0.1649, 0.6171, 0.8028], ["Mg", 0.8088, 0.1902, 0.8396], ["Hf", 0.5522, 0.8508, 0.9194], ["Hf", 0.0015, 0.9904, 0.8133], ["Mg", 0.0372, 0.8356, 0.6555], ["O", 0.5774, 0.9917, 0.7616], ["O", 0.4583, 0.2496, 0.5642], ["Hf", 0.0183, 0.6991, 0.7577], ["Mg", 0.9859, 0.1959, 0.5958], ["O", 0.4681, 0.9629, 0.5007], ["Mg", 0.1256, 0.6829, 0.5287], ["O", 0.0027, 0.3965, 0.8806], ["O", 0.6738, 0.0136, 0.5845], ["N", 0.4052, 0.8585, 0.9785], ["N", 0.5796, 0.9791, 0.8726], ["Hf", 0.5099, 0.9069, 0.8159], ["O", 0.3951, 0.3164, 0.8366], ["O", 0.9146, 0.0706, 0.5563], ["O", 0.687, 0.5243, 0.864], ["O", 0.44, 0.1725, 0.9087], ["O", 0.5265, 0.4722, 0.7983], ["O", 0.1627, 0.7023, 0.8839], ["O", 0.4301, 0.8116, 0.5884], ["Hf", 0.87, 0.7396, 0.5831], ["O", 0.8793, 0.8838, 0.6272], ["O", 0.0783, 0.2389, 0.7083], ["O", 0.0962, 0.0832, 0.476], ["Hf", 0.3435, 0.3389, 0.9022], ["Mg", 0.3589, 0.8747, 0.5329], ["O", 0.4401, 0.4234, 0.4839], ["Hf", 0.2478, 0.7803, 0.8286], ["O", 0.5989, 0.7143, 0.9741], ["Hf", 0.7547, 0.6312, 0.6846], ["O", 0.8539, 0.0948, 0.7869], ["O", 0.2937, 0.1015, 0.735], ["Hf", 0.1817, 0.6171, 0.6266], ["N", 0.7664, 0.0195, 0.707], ["Hf", 0.9281, 0.1338, 0.7197], ["Hf", 0.5397, 0.3872, 0.5347], ["O", 0.1705, 0.5506, 0.5672], ["Hf", 0.289, 0.1613, 0.5676], ["O", 0.9645, 0.3603, 0.5777], ["Hf", 0.3447, 0.7126, 0.7078], ["O", 0.1135, 0.8417, 0.7874], ["O", 0.1045, 0.4783, 0.6573], ["N", 0.2112, 0.9566, 0.9428], ["N", 0.7234, 0.4959, 0.949], ["O", 0.817, 0.5886, 0.5535], ["Hf", 0.6101, 0.126, 0.9133], ["O", 0.6785, 0.9675, 0.9491], ["O", 0.2391, 0.4656, 0.8668], ["Mg", 0.5507, 0.1365, 0.6008], ["N", 0.5986, 0.1589, 0.9819], ["Mg", 0.9517, 0.477, 0.6242], ["Mg", 0.0552, 0.2316, 0.8826], ["Hf", 0.2944, 0.0416, 0.8841], ["O", 0.2958, 0.3319, 0.6775], ["O", 0.1624, 0.209, 0.6061], ["Hf", 0.4299, 0.3922, 0.7121], ["N", 0.7196, 0.5254, 0.7378], ["O", 0.5036, 0.4277, 0.8978], ["O", 0.3841, 0.0835, 0.6213], ["N", 0.5426, 0.2422, 0.7205], ["Mg", 0.1105, 0.3967, 0.5426], ["Hf", 0.5934, 0.3661, 0.8419], ["O", 0.1206, 0.6198, 0.4667], ["O", 0.1523, 0.6947, 0.9756], ["Hf", 0.5065, 0.6629, 0.6126]]}, "structure_after_r2scan": {"lattice_angstrom": [[11.106, 0.0, 0.0], [0.0, 11.106, 0.0], [0.0, 0.0, 30.737]], "sites_fractional": [["Si", 0.9925, 0.0106, 0.4426], ["Ge", 0.2041, 0.2114, 0.4582], ["Si", 0.0247, 0.5102, 0.4507], ["Ge", 0.2264, 0.7365, 0.4456], ["Si", 0.5347, 0.0141, 0.4598], ["Ge", 0.7088, 0.2478, 0.4605], ["Si", 0.5104, 0.509, 0.4482], ["Ge", 0.7943, 0.8094, 0.4592], ["Si", 0.122, 0.368, 0.4065], ["Ge", 0.3811, 0.1213, 0.4152], ["Si", 0.114, 0.8772, 0.4016], ["Ge", 0.3788, 0.6264, 0.4051], ["Si", 0.6153, 0.3723, 0.404], ["Ge", 0.8679, 0.1522, 0.4075], ["Si", 0.6294, 0.8805, 0.4097], ["Ge", 0.8757, 0.6286, 0.4132], ["Si", 0.0014, 0.2527, 0.3602], ["Ge", 0.2528, 0.0026, 0.3631], ["Si", 0.9964, 0.7445, 0.3614], ["Ge", 0.2487, 0.4972, 0.3619], ["Si", 0.4948, 0.2454, 0.3624], ["Ge", 0.7496, 0.0072, 0.3633], ["Si", 0.5081, 0.7539, 0.3628], ["Ge", 0.7484, 0.5016, 0.3638], ["Si", 0.1223, 0.125, 0.3162], ["Ge", 0.3778, 0.375, 0.3162], ["Si", 0.1223, 0.625, 0.3162], ["Ge", 0.3778, 0.875, 0.3162], ["Si", 0.6223, 0.125, 0.3162], ["Ge", 0.8778, 0.375, 0.3162], ["Si", 0.6223, 0.625, 0.3162], ["Ge", 0.8778, 0.875, 0.3162], ["Si", 0.0027, 0.0, 0.271], ["Ge", 0.2472, 0.25, 0.271], ["Si", 0.0027, 0.5, 0.271], ["Ge", 0.2472, 0.75, 0.271], ["Si", 0.5027, 0.0, 0.271], ["Ge", 0.7472, 0.25, 0.271], ["Si", 0.5027, 0.5, 0.271], ["Ge", 0.7472, 0.75, 0.271], ["Si", 0.1223, 0.375, 0.2258], ["Ge", 0.3778, 0.125, 0.2258], ["Si", 0.1223, 0.875, 0.2258], ["Ge", 0.3778, 0.625, 0.2258], ["Si", 0.6223, 0.375, 0.2258], ["Ge", 0.8778, 0.125, 0.2258], ["Si", 0.6223, 0.875, 0.2258], ["Ge", 0.8778, 0.625, 0.2258], ["Si", 0.0027, 0.25, 0.1807], ["Ge", 0.2472, 0.0, 0.1807], ["Si", 0.0027, 0.75, 0.1807], ["Ge", 0.2472, 0.5, 0.1807], ["Si", 0.5027, 0.25, 0.1807], ["Ge", 0.7472, 0.0, 0.1807], ["Si", 0.5027, 0.75, 0.1807], ["Ge", 0.7472, 0.5, 0.1807], ["Si", 0.1223, 0.125, 0.1355], ["Ge", 0.3778, 0.375, 0.1355], ["Si", 0.1223, 0.625, 0.1355], ["Ge", 0.3778, 0.875, 0.1355], ["Si", 0.6223, 0.125, 0.1355], ["Ge", 0.8778, 0.375, 0.1355], ["Si", 0.6223, 0.625, 0.1355], ["Ge", 0.8778, 0.875, 0.1355], ["Si", 0.0027, 0.0011, 0.089], ["Ge", 0.2423, 0.2484, 0.0893], ["Si", 0.0102, 0.4975, 0.0859], ["Ge", 0.2507, 0.7426, 0.0897], ["Si", 0.4968, 0.0052, 0.0934], ["Ge", 0.7491, 0.2455, 0.0911], ["Si", 0.5053, 0.5017, 0.0906], ["Ge", 0.7579, 0.744, 0.0874], ["Si", 0.1259, 0.3623, 0.0378], ["Ge", 0.3734, 0.124, 0.0455], ["Si", 0.1344, 0.8802, 0.0468], ["Ge", 0.3719, 0.6073, 0.0423], ["Si", 0.6286, 0.376, 0.0478], ["Ge", 0.8712, 0.121, 0.0422], ["Si", 0.6154, 0.8776, 0.0529], ["Ge", 0.9016, 0.6308, 0.0358], ["Si", 0.9834, 0.24, 0.9916], ["Ge", 0.2827, 0.9694, 0.9952], ["Si", 0.0418, 0.7701, 0.9917], ["Ge", 0.2731, 0.4638, 0.9867], ["Si", 0.4975, 0.2571, 0.0055], ["Ge", 0.6897, 0.0349, 0.0048], ["Si", 0.4923, 0.7603, 0.0091], ["Ge", 0.7869, 0.4628, 0.0002], ["O", 0.3904, 0.7017, 0.818], ["Hf", 0.1405, 0.3921, 0.7121], ["Mg", 0.0524, 0.9572, 0.5346], ["N", 0.6994, 0.3365, 0.5109], ["N", 0.8029, 0.2796, 0.7319], ["Hf", 0.8353, 0.4386, 0.895], ["Hf", 0.3485, 0.5174, 0.806], ["Hf", 0.0263, 0.9888, 0.9134], ["O", 0.7108, 0.2603, 0.8917], ["O", 0.5989, 0.6017, 0.4717], ["N", 0.1346, 0.9783, 0.856], ["O", 0.6487, 0.7568, 0.7165], ["N", 0.3474, 0.6028, 0.6559], ["Mg", 0.4333, 0.9951, 0.7271], ["O", 0.3999, 0.3351, 0.9755], ["Hf", 0.2997, 0.2199, 0.7856], ["O", 0.8777, 0.8207, 0.7841], ["Hf", 0.6872, 0.3525, 0.6792], ["Mg", 0.5915, 0.6333, 0.7682], ["O", 0.2138, 0.2193, 0.8939], ["O", 0.9035, 0.7275, 0.7034], ["N", 0.6484, 0.7866, 0.8086], ["Hf", 0.7748, 0.031, 0.6399], ["O", 0.803, 0.3687, 0.8263], ["Mg", 0.2168, 0.1647, 0.6674], ["Hf", 0.654, 0.1644, 0.7523], ["O", 0.3688, 0.0775, 0.8203], ["O", 0.6782, 0.6958, 0.6244], ["O", 0.9761, 0.6494, 0.6198], ["Hf", 0.0731, 0.5625, 0.8573], ["O", 0.1374, 0.2224, 0.8027], ["N", 0.8944, 0.935, 0.4748], ["Hf", 0.5967, 0.5836, 0.9189], ["O", 0.3519, 0.8726, 0.8709], ["O", 0.9171, 0.1298, 0.6502], ["Hf", 0.8095, 0.7295, 0.8465], ["O", 0.6888, 0.74, 0.8984], ["O", 0.161, 0.984, 0.6654], ["O", 0.675, 0.2097, 0.638], ["O", 0.5373, 0.5451, 0.5641], ["O", 0.9157, 0.606, 0.8902], ["Hf", 0.7603, 0.0062, 0.5275], ["Hf", 0.8495, 0.4388, 0.7674], ["Mg", 0.6541, 0.6487, 0.5273], ["O", 0.9081, 0.8716, 0.8662], ["O", 0.9414, 0.111, 0.8648], ["O", 0.3298, 0.8778, 0.7695], ["O", 0.8046, 0.4734, 0.655], ["O", 0.9768, 0.8595, 0.9576], ["O", 0.8993, 0.3522, 0.9735], ["O", 0.4299, 0.5875, 0.7409], ["Hf", 0.2837, 0.7756, 0.9275], ["O", 0.733, 0.8167, 0.5185], ["O", 0.9976, 0.7897, 0.5426], ["O", 0.2155, 0.2601, 0.5139], ["N", 0.1508, 0.7492, 0.7092], ["O", 0.0153, 0.143, 0.9541], ["O", 0.2524, 0.7728, 0.5003], ["O", 0.0109, 0.4966, 0.7416], ["Hf", 0.3045, 0.904, 0.6285], ["O", 0.56, 0.4841, 0.6604], ["Mg", 0.8481, 0.4253, 0.5331], ["O", 0.9918, 0.4424, 0.4953], ["N", 0.2881, 0.4008, 0.7557], ["Hf", 0.7248, 0.8795, 0.7536], ["O", 0.0312, 0.0248, 0.7488], ["O", 0.444, 0.6969, 0.9156], ["O", 0.6246, 0.2141, 0.8123], ["N", 0.6552, 0.0964, 0.4791], ["Hf", 0.183, 0.9391, 0.7304], ["O", 0.2317, 0.9857, 0.5535], ["O", 0.1697, 0.7846, 0.6139], ["N", 0.3887, 0.8685, 0.6835], ["O", 0.9255, 0.603, 0.8096], ["O", 0.166, 0.6232, 0.8003], ["Mg", 0.7956, 0.187, 0.8376], ["Hf", 0.5745, 0.8521, 0.925], ["Hf", 0.9745, 0.9744, 0.8144], ["Mg", 0.0234, 0.8101, 0.6568], ["O", 0.5696, 0.9917, 0.7668], ["O", 0.4541, 0.2448, 0.5624], ["Hf", 0.0146, 0.692, 0.7556], ["Mg", 0.981, 0.1919, 0.5954], ["O", 0.4696, 0.9509, 0.4995], ["Mg", 0.1268, 0.6777, 0.5293], ["O", 0.0088, 0.3977, 0.8759], ["O", 0.6663, 0.0204, 0.5826], ["N", 0.4081, 0.861, 0.978], ["N", 0.5658, 0.9735, 0.8766], ["Hf", 0.497, 0.8903, 0.821], ["O", 0.3959, 0.3317, 0.8332], ["O", 0.9128, 0.0686, 0.553], ["O", 0.6959, 0.5296, 0.8654], ["O", 0.4387, 0.1846, 0.9042], ["O", 0.5317, 0.5001, 0.805], ["O", 0.1628, 0.7132, 0.881], ["O", 0.4197, 0.788, 0.5895], ["Hf", 0.8667, 0.7346, 0.5808], ["O", 0.8707, 0.8797, 0.6239], ["O", 0.0711, 0.2349, 0.7033], ["O", 0.0962, 0.0844, 0.4719], ["Hf", 0.3395, 0.348, 0.8998], ["Mg", 0.3622, 0.8635, 0.5342], ["O", 0.4419, 0.4183, 0.4828], ["Hf", 0.233, 0.7946, 0.8254], ["O", 0.5966, 0.7047, 0.9771], ["Hf", 0.7583, 0.6374, 0.6843], ["O", 0.8245, 0.072, 0.7869], ["O", 0.2907, 0.102, 0.7304], ["Hf", 0.1826, 0.607, 0.6252], ["N", 0.7517, 0.0256, 0.7052], ["Hf", 0.9169, 0.1364, 0.7176], ["Hf", 0.5367, 0.3824, 0.5348], ["O", 0.1767, 0.5413, 0.5652], ["Hf", 0.2858, 0.1523, 0.566], ["O", 0.9584, 0.3569, 0.5766], ["Hf", 0.3327, 0.7136, 0.7098], ["O", 0.0957, 0.8424, 0.7855], ["O", 0.098, 0.4753, 0.6567], ["N", 0.2166, 0.9636, 0.9394], ["N", 0.7274, 0.4911, 0.9483], ["O", 0.8058, 0.5888, 0.5496], ["Hf", 0.6035, 0.1285, 0.9135], ["O", 0.6944, 0.9747, 0.9497], ["O", 0.2457, 0.4805, 0.8644], ["Mg", 0.5427, 0.1396, 0.6039], ["N", 0.5928, 0.1567, 0.9815], ["Mg", 0.949, 0.4715, 0.6238], ["Mg", 0.0685, 0.2395, 0.8599], ["Hf", 0.2941, 0.0548, 0.8796], ["O", 0.2912, 0.3308, 0.6734], ["O", 0.1579, 0.2057, 0.6023], ["Hf", 0.4202, 0.4204, 0.7032], ["N", 0.7248, 0.5285, 0.7371], ["O", 0.5026, 0.4353, 0.8983], ["O", 0.3768, 0.0764, 0.6183], ["N", 0.5419, 0.2809, 0.7194], ["Mg", 0.1083, 0.3883, 0.5434], ["Hf", 0.5926, 0.3751, 0.8425], ["O", 0.1205, 0.6171, 0.4649], ["O", 0.1611, 0.7039, 0.9716], ["Hf", 0.5067, 0.6394, 0.6187]]}, "definitions": "The barrier for holes is the channel's valence edge less the insulator's, and that for electrons is the insulator's conduction edge less the channel's. By our own rule, the glass's valence edge passes over one filled level for every 20 anions, which in oxides usually puts it 0.2 to 0.7 eV under the highest, and with nitrogen can put it further. Its conduction edge passes over up to as many empty levels that are spread over fewer than ten atoms.", "run_times": ["r²SCAN and HSE06 on the channel's crystal in our DFT code (8 atoms): 40 s on 16 vCPUs (AMD EPYC).", "melt, quench and vibrations of the glass with PET-MAD, 6 runs (109 atoms): 2,647 to 2,708 s each on 4 vCPUs (AMD EPYC).", "r²SCAN relaxation of the glass in our DFT code, 6 runs (109 atoms): 307 to 962 s each on 16 vCPUs (AMD EPYC, Intel Xeon).", "levels of the glass in our DFT code, once with HSE06 and twice with dielectric-dependent PBE0, 6 runs (109 atoms): 606 to 1,648 s each on 16 vCPUs (AMD EPYC, Intel Xeon).", "melt and quench of the insulator on the channel with PET-MAD, 10 runs (230 atoms): 493 to 1,483 s each on 16 vCPUs (AMD EPYC, Intel Xeon).", "r²SCAN relaxation of the stack in our DFT code, 10 runs (230 atoms): 361 to 1,112 s each on 16 vCPUs (AMD EPYC, Intel Xeon)."]}